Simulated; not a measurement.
{"formula": "BaWTeO5F2", "space_group": "P2_1/c", "property": "Seebeck coefficient against doping and temperature", "of": {"carriers": "holes"}, "method": {"name": "Boltzmann equation at a constant relaxation time, on r²SCAN's bands with spin–orbit coupling", "program": "The DFT code and BoltzTraP2 26.3.1", "known_error": "In our only tests with gaps over 1 eV in r²SCAN, on three oxides and TiCoSb, whose gaps reach 2.2 eV, it fell short of all 14 measured coefficients, typically by a third. Our checks add no k-points between the lines that a note describes, so a value can occasionally be off by several times what they show, above all where many bands cross near an edge, as in a supercell."}, "notes": ["Each mass is that of one parabolic band with as many holes and the same conductivity or Seebeck coefficient.", "The values without an axis are for grains of all orientations side by side. In so low a symmetry the axes are the conductivity's principal ones, which are found anew at each doping and temperature.", "While one sign of carrier conducts, the coefficient depends on how the relaxation time changes with energy, and not on its length. The second set of values has scattering in proportion to the density of states, which in doped crystals missed measurements by more, nearly always falling short, and sometimes had the wrong sign.", "The highest power factor is sought among the dopings of 10¹⁷ to 10²¹ per cm³ that give the coefficient the carriers' own sign, and leave the Fermi level within 0.5 eV of the gap.", "Doping only moves the Fermi level in the static crystal's bands, which is crude at 10²¹ per cm³. Phonon drag and polarons are left out, and whether the crystal can be so doped or so heated isn't calculated.", "The remaining notes are on the crystal's structure and ground state.", "In a wide-gap oxide of Ti, V, Nb, Ta, Mo or W, the gap in r²SCAN is typically 0 to 15% below the measured edge of absorption, by our tests."], "values": {"net_doping_per_cm3": [1e+18, 1e+19, 1e+20, 1e+21], "seebeck_coefficient_microvolt_per_K": {"300 K": [620, 422, 228, 60], "600 K": [692, 494, 297, 106], "900 K": [730, 532, 334, 137]}, "seebeck_coefficient_with_scattering_by_density_of_states_microvolt_per_K": {"300 K": [569, 371, 180, 13], "600 K": [646, 447, 250, 60], "900 K": [690, 492, 294, 98]}, "seebeck_coefficient_by_axis_microvolt_per_K": {"best conducting": {"300 K": [618, 420, 226, 60], "600 K": [688, 490, 292, 99], "900 K": [723, 525, 326, 128]}, "second": {"300 K": [619, 421, 228, 54], "600 K": [696, 498, 300, 115], "900 K": [738, 540, 342, 149]}, "third": {"300 K": [632, 434, 241, 71], "600 K": [704, 506, 309, 117], "900 K": [742, 544, 345, 149]}}, "conductivity_over_relaxation_time_1e18_per_ohm_m_s": {"300 K": [0.011, 0.11, 1.1, 7.9], "600 K": [0.0077, 0.076, 0.74, 5.5], "900 K": [0.0051, 0.051, 0.5, 4.0]}, "conductivity_over_relaxation_time_by_axis_1e18_per_ohm_m_s": {"best conducting": {"300 K": [0.02, 0.2, 2.0, 14], "600 K": [0.014, 0.14, 1.3, 9.5], "900 K": [0.0089, 0.089, 0.86, 6.7]}, "second": {"300 K": [0.0099, 0.099, 0.96, 6.7], "600 K": [0.0067, 0.067, 0.65, 4.9], "900 K": [0.0046, 0.046, 0.45, 3.7]}, "third": {"300 K": [0.0036, 0.036, 0.36, 3.0], "600 K": [0.0027, 0.027, 0.26, 2.1], "900 K": [0.0019, 0.019, 0.19, 1.6]}}, "fermi_level_below_the_valence_band_top_eV": {"300 K": [-0.12, -0.06, 0.0, 0.11], "600 K": [-0.31, -0.19, -0.07, 0.08], "900 K": [-0.53, -0.35, -0.17, 0.03]}, "conductivity_mass_in_electron_masses": {"300 K": [2.5, 2.5, 2.6, 3.5], "600 K": [3.7, 3.7, 3.8, 5.1], "900 K": [5.5, 5.5, 5.6, 7.1]}, "seebeck_mass_in_electron_masses": {"300 K": [2.7, 2.7, 2.6, 2.0], "600 K": [2.3, 2.3, 2.3, 1.9], "900 K": [2.1, 2.1, 2.1, 1.8]}, "highest_power_factor_over_relaxation_time_1e10_W_per_m_K2_s": {"300 K": 6.4, "600 K": 8.7, "900 K": 8.6}, "doping_at_that_power_factor_per_cm3": {"300 K": 2e+20, "600 K": 4e+20, "900 K": 5e+20}, "seebeck_coefficient_at_that_power_factor_microvolt_per_K": {"300 K": 165, "600 K": 190, "900 K": 196}, "gap_of_these_bands_eV": 3.63}, "structure": {"cell": {"a": 5.488, "b": 9.968, "c": 12.33, "beta": 115.14}, "sites": [["Ba", "4e", 0.0793, 0.044, 0.3378], ["W", "4e", 0.3875, 0.2349, 0.641], ["Te", "4e", 0.4287, 0.6114, 0.5714], ["O", "4e", 0.2657, 0.736, 0.7684], ["O", "4e", 0.2885, 0.0984, 0.15], ["O", "4e", 0.2925, 0.1617, 0.7588], ["O", "4e", 0.2897, 0.5147, 0.408], ["O", "4e", 0.4083, 0.2495, 0.9852], ["F", "4e", 0.0002, 0.6715, 0.9718], ["F", "4e", 0.4163, 0.0309, 0.5999]], "relaxed_in": "r²SCAN", "starting_structure": "a measured one from the Crystallography Open Database"}, "ground_state": {"method": "r²SCAN", "program": "dft", "energy_above_hull_meV_per_atom": 0, "magnetic_order": "none"}, "notes_on_the_results": {"notes": ["The bands have a gap of 3.63 eV, against a gap of 3.68 eV without spin–orbit coupling.", "Within 0.3 eV of their top, the valence bands have maxima at the zone-boundary point k = (0.5, 0, 0) (one valley) and at Γ (one valley, 0.23 eV lower). Here k is in the reciprocal axes of the conventional cell. Valleys with a barrier of under 15 meV between them count as one. Where two bands cross, the interpolation can make the crossing look like a valley.", "The sums count the calculated bands' states within 1.2 eV of the band edges, with BoltzTraP2's limit on the Fermi function's argument (fd._FD_XMAX) set to 60. For the second set, our script finds the mean squared velocity at each energy in bins of 0.005 meV, on up to eight randomly shifted k-meshes.", "BoltzTraP2 interpolated the bands from 289 k-points that symmetry leaves distinct, and misses further points near the edges by about 1 meV. The crystal's lattice planes lie up to 11.2 Å apart, so each k-point near a band edge was put on a line of 12 across the zone, at right angles to those planes. As a check, the sums were repeated with lines of half as many, and with a Fourier series that is smoother from one line to the next, each time with other random shifts. That changes the given tables of Seebeck coefficients and conductivities by 4% or less, with a coefficient's size taken as at least 86 μV/K and at most 500."]}, "run_times": {"this_property": ["r²SCAN+SOC single point with band energies, 2 runs (40 atoms, 16 k-points): 2.0 min (bands at 26 k-points) and 3.9 min (bands at 109 k-points) on 16 vCPUs (Intel Xeon).", "r²SCAN+SOC single point with band energies, 2 runs (40 atoms, 16 k-points, bands at 92 k-points): 2.6 to 9.7 min each on 16 vCPUs (Intel Xeon).", "BoltzTraP2, band interpolation and Boltzmann transport, 3 runs (40 atoms, 28 bands): from 13 s (148 irreducible k-points) to 14 s (289 irreducible k-points) on 4 vCPUs (AMD EPYC), summing to 41 s.", "BoltzTraP2, band interpolation and search for valleys (40 atoms, 28 bands, 111 irreducible k-points): 2 s on 4 vCPUs (Intel Xeon).", "Together these used 4.9 vCPU-hours."]}}